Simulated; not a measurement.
{"formula": "Sr2RhAu", "space_group": "Amm2", "property": "orbital make-up of the electronic states", "method": {"name": "r²SCAN, with Löwdin's projections of the states", "program": "our DFT code", "known_error": "In our tests on 61 crystals, our DFT code and VASP agreed within 0.05 eV on a centre and 1 point on a share nine times in ten, but another choice of orbitals often changes a share by 10 to 60% of itself, and typically moves a centre by 0.1 eV, or by 0.3 for an early metal's d and 0.7 for a metal's p."}, "notes": ["Our DFT code projects the states on free atoms' orbitals, made orthogonal by Löwdin's method, and our own script averages over energy, so counts and shares are approximate.", "A shell's centre is the mean energy of the middle 80% of its filled states, over all its element's atoms, and its marks are the means around their 10% and 90% points. Its count includes its share of the bonds, so a formally empty shell has one too.", "Energies are from the Fermi level, and states are counted down to −12 eV. A shell may have gaps between its marks, so its centre is a mean and needn't be a level. Weight in a distant band can pull a mark far out, and the centre too.", "Densities of states are of both spins, and are converged to about 5%, except beside narrow peaks and in dips. Those at the Fermi level are averaged over about 0.1 eV, so beside a steep edge they take in its tail.", "The rest of the states lies in shells that aren't named, such as most elements' outer s, or in no orbital, as between the atoms. Most metals' empty p shells aren't projected on, so their neighbours' counts and shares take in part of that weight.", "The empty d shell of Sr is projected on for the shares, and not for the counts.", "The d shell of Sr is wide enough to take in part of the neighbours' states, so its weight at the Fermi level can be too high.", "These states are calculated without spin–orbit coupling, which would split Au 5d."], "values": {"filled_shells": {"Rh 4d": {"electrons_per_atom": 9.0, "centre_eV": -1.07, "lower_mark_eV": -2.4, "upper_mark_eV": -0.5}, "Au 5d": {"electrons_per_atom": 9.8, "centre_eV": -4.57, "lower_mark_eV": -4.8, "upper_mark_eV": -3.8}}, "states_at_the_fermi_level_per_eV_per_atom": 0.26, "mean_states_per_eV_per_atom_in_ranges_from_the_fermi_level": {"−1.5 to 0 eV": 1.67, "−0.3 to 0 eV": 0.6, "0 to 0.3 eV": 0.25, "0 to 1.5 eV": 0.44}, "shares_at_the_fermi_level_percent": {"Rh 4d": 35, "Sr 4d": 32, "Au 5d": 4, "the rest": 29}, "states_at_the_fermi_level_per_eV_per_atom_of_its_element": {"Sr 4d": 0.17, "Rh 4d": 0.36, "Au 5d": 0.043}}, "structure": {"cell": {"a": 4.499, "b": 4.349, "c": 11.25}, "sites": [["Sr", "2a", 0, 0, 0], ["Sr", "2b", 0.5, 0, 0.2822], ["Rh", "2a", 0, 0, 0.708], ["Au", "2b", 0.5, 0, 0.5741]], "relaxed_in": "r²SCAN", "starting_structure": "a calculated one from the Alexandria database"}, "ground_state": {"method": "r²SCAN", "program": "our DFT code", "energy_above_hull_meV_per_atom": 45, "magnetic_order": "none"}, "notes_on_the_results": {"notes": ["Within 1.5 eV of the Fermi level the density of states, per eV and atom and averaged over about 0.1 eV, is highest (2.95) at −1.15 eV. It stays above half of that from −1.43 to −0.68 eV. Within 1.5 eV of the Fermi level it is lowest (0.19) at +0.05 eV."]}, "run_times": {"this_property": ["Our DFT code, r²SCAN single point with density of states, 2 runs (4 atoms, 648 k-points, 3,840-point k-mesh for the density of states): 19 to 37 s each on 16 vCPUs.", "Of these, the runs added for the analysis of the shells (methods run: r²SCAN) used 5.1 vCPU-minutes.", "Of these, the runs added for the analysis of the Fermi level (methods run: r²SCAN) used 9.9 vCPU-minutes.", "A calculation may also rest on runs that weren't added for it."]}}